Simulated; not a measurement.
{"formula": "Mn2Mo3O8", "space_group": "P6_3mc", "property": "dielectric response", "method": {"name": "r²SCAN+U (U = 1.7 eV on Mn and 2.7 eV on Mo) finite displacements for the vibrations and the Born charges, by forces and Berry phases, and HSE06 perturbation theory for the electronic permittivity, at 0 K, in its magnetic order", "program": "dft", "known_error": "In our tests of this method on magnetic insulators in which HSE06 gave a value, most of them with a U, the electronic permittivity was typically 5% from the measured one (12 crystals, whose mean errors reached 10%), and the static one typically 7% (15, many measured at room temperature, whose mean errors reached 21%)."}, "notes": ["The indices and the reflectance, at normal incidence, hold well below the gap and above the vibrations, and the polarisability is by Clausius and Mossotti's relation. A single permittivity is a mean over directions, and the single index and the reflectance follow from the mean electronic permittivity. The principal indices are listed lowest first, and the birefringence is their spread.", "Tensors have x along a and y in the plane of a and b, and a Born tensor is that of the atom at its site's listed position, with a row for each direction of the field. An element's sites are numbered in the structure's order.", "The listed frequencies are harmonic, at Γ and transverse, with each degenerate set given once. Stability away from Γ wasn't calculated.", "The static permittivity is for a cell that keeps its shape, so it leaves out any part from a piezoelectric strain.", "The remaining notes are on the crystal's structure and ground state.", "In our tests on oxides, the gap in r²SCAN with a U missed measured ones by 0.5 eV on average, and was about as often too wide as too narrow.", "r²SCAN+U can choose the wrong magnetic order, or give one to a crystal that really has none.", "A U works against bonds between atoms of Mo or W, and favours moments in their place: in our tests with r²SCAN, it removed the pairs of MoO₂'s measured structure, and took the real La₂Mo₂O₇ from 9 to 67 meV per atom above the hull. This crystal has such bonds, so its energy above the hull is probably too high."], "caution": "Some of these results are doubtful; see the notes after them.", "values": {"static_permittivity": 13.3, "electronic_permittivity": 5.86, "ionic_permittivity": 7.41, "refractive_index": 2.42, "principal_refractive_indices": [2.084, 2.571, 2.571], "birefringence": 0.487, "reflectance_below_the_gap": 0.172, "electronic_polarisability_Å3_per_formula_unit": 22.1, "static_permittivity_tensor": [[15.5, 0, 0], [0, 15.5, 0], [0, 0, 8.71]], "electronic_permittivity_tensor": [[6.61, 0, 0], [0, 6.61, 0], [0, 0, 4.34]], "born_charges_e": [{"site": "Mn1", "mean": 2.4, "tensor": [[2.14, 0, 0], [0, 2.14, 0], [0, 0, 2.92]]}, {"site": "Mn2", "mean": 2.89, "tensor": [[2.54, 0, 0], [0, 2.54, 0], [0, 0, 3.59]]}, {"site": "Mo", "mean": 3.5, "tensor": [[4.37, -0.51, -1.48], [-0.51, 3.79, 0.86], [-0.85, 0.49, 2.35]]}, {"site": "O1", "mean": -0.49, "tensor": [[-0.13, 0, 0], [0, -0.13, 0], [0, 0, -1.2]]}, {"site": "O2", "mean": -2.74, "tensor": [[-3.11, 0, 0], [0, -3.11, 0], [0, 0, -2.0]]}, {"site": "O3", "mean": -1.45, "tensor": [[-1.64, 0.41, -0.74], [0.41, -1.16, 0.43], [-0.61, 0.35, -1.54]]}, {"site": "O4", "mean": -2.74, "tensor": [[-2.52, -1.08, 0.04], [-1.08, -3.77, -0.02], [0.2, -0.12, -1.92]]}], "infrared_active_frequencies_cm-1": [160, 184, 200, 215, 248, 268, 298, 338, 371, 426, 431, 446, 456, 463, 505, 531, 547, 630, 722, 726, 785], "permittivity_that_each_adds": [0.01, 0.17, 0.08, 0.16, 0.81, 1.4, 1.05, 0.42, 0.02, 1.13, 0.39, 0.25, 0.05, 0.68, 0.25, 0.07, 0.08, 0.01, 0.04, 0.21, 0.12], "other_optical_frequencies_cm-1": [62, 141, 143, 144, 149, 181, 204, 211, 249, 260, 312, 346, 361, 371, 374, 381, 383, 422, 435, 447, 463, 484, 507, 543, 558, 630, 731, 731, 825], "highest_polar_longitudinal_frequency_cm-1": 829}, "measured": ["Measured: electronic permittivity 4 (single crystal, along c, oscillator fit of polarised infrared reflectivity).", "Measured: electronic permittivity 6.1 (single crystal, in the basal plane, oscillator fit of polarised infrared reflectivity)."], "structure": {"cell": {"a": 5.799, "c": 10.303}, "sites": [["Mn", "2b", "1/3", "2/3", 0], ["Mn", "2b", "1/3", "2/3", 0.4381], ["Mo", "6c", 0.1453, 0.8547, 0.7021], ["O", "2a", 0, 0, 0.0637], ["O", "2b", "1/3", "2/3", 0.8031], ["O", "6c", 0.1644, 0.8356, 0.3159], ["O", "6c", 0.4876, 0.5124, 0.5929]], "relaxed_in": "r²SCAN+U (U = 1.7 eV on Mn and 2.7 eV on Mo)", "starting_structure": "a measured one from the Crystallography Open Database"}, "ground_state": {"method": "r²SCAN+U", "program": "dft", "energy_above_hull_meV_per_atom": 72, "magnetic_order": "antiferromagnetic"}, "notes_on_the_results": {"notes": ["Perturbation theory here doesn't take r²SCAN with spin, so the electronic permittivity is HSE06's, on the same structure. The field's k-mesh was a little too coarse. So HSE06's response is corrected by half of the change that PBEsol+U shows from that mesh to a converged one, since HSE06's electronic permittivity changed by about that share in our tests. Uncorrected, the mean electronic permittivity is 5.83.", "Of the 7.41 that the ions add to the mean permittivity, 1.40 comes from the vibration at 268 cm⁻¹ (kinetic energy 81% O and 12% Mo), 1.13 from that at 426 cm⁻¹ (88% O and 12% Mo) and 1.05 from that at 298 cm⁻¹ (91% O). The lowest vibration that adds 0.1 or more is at 184 cm⁻¹ (64% Mn, 22% Mo and 13% O), and adds 0.17. The polar vibrations' mean frequency, weighted by what each adds and taken over inverse squares, is 316 cm⁻¹.", "The lowest optical vibration's kinetic energy is 68% Mo and 23% O, and the highest one's 86% O and 14% Mo.", "For comparison, the crystal was relaxed again and calculated wholly in PBEsol, with a U of 3.9 eV on Mn and 4.38 eV on Mo. Its volume there is 0.3% smaller. That gives a mean electronic permittivity of 6.74 and a static one of 13.8, with the lowest vibration at 61 cm⁻¹. That relaxation, and any run in PBEsol with phonons or Berry phases, count in this record's times, but not in its values.", "The remaining notes are on the crystal's structure and ground state.", "Started from a learned potential's guess instead, DFT relaxes the crystal into another form, with space group P6_3mc and 12.45 Å³ per atom, which is 16 meV per atom lower, and which the energy above the hull doesn't count."]}, "run_times": {"this_property": ["r²SCAN+U finite-difference Γ-point phonons with their ground state (26 atoms, 75 k-points, spin-polarised): 29 min on 16 vCPUs (AMD EPYC).", "r²SCAN+U single point with Berry-phase polarisation, 21 runs (26 atoms, 75 k-points, spin-polarised): 72 s to 3.8 min each on 16 vCPUs (AMD EPYC), summing to 54 min.", "HSE06 single point (26 atoms, 18 k-points, spin-polarised): 58 s on 16 vCPUs (AMD EPYC).", "HSE06 DFPT permittivity and Born charges with their ground state (26 atoms, 18 k-points, spin-polarised): 14 min on 32 vCPUs (AMD EPYC).", "PBEsol+U single point (26 atoms, 48 k-points, spin-polarised): 25 s on 4 vCPUs (AMD EPYC).", "PBEsol+U single point, 2 runs (26 atoms, 196 k-points, spin-polarised): 22 s each on 16 vCPUs (AMD EPYC).", "PBEsol+U single point with band energies, 4 runs (26 atoms, 196 k-points, spin-polarised): from 37 s (bands at 64 k-points) to 45 s (bands at 63 k-points) on 16 vCPUs (AMD EPYC), summing to 2.7 min.", "PBEsol+U DFPT permittivity and Born charges with their ground state, 2 runs (26 atoms, spin-polarised): 2.4 min (18 k-points) and 5.5 min (75 k-points, 144-point k-mesh for the field's response in a reduced basis) on 16 vCPUs.", "PBEsol+U relaxation (26 atoms, 48 k-points, spin-polarised, 7 steps): 20 s on 16 vCPUs (AMD EPYC).", "PBEsol+U DFPT Γ-point phonons, permittivity and Born charges with their ground state (26 atoms, 75 k-points, 144-point k-mesh for the field's response in a reduced basis, spin-polarised): 1.9 h on 16 vCPUs (AMD EPYC).", "Together these used 63 vCPU-hours."]}}